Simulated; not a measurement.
{"formula": "Bi2Ge2Te5", "space_group": "R3m", "property": "vacancy", "of": {"defect": "Ge vacancy", "site": ["Ge", "3a", 0, 0, 0.5936], "charge": 0}, "method": {"name": "r²SCAN+rVV10 supercell, relaxed in a fixed cell", "program": "dft", "known_error": "In 25 pure metals the vacancy's energy was 0.3 eV from the measured one on average and up to 1.1 eV off, and five vacancies other than O's in compounds with a gap were 0.2 to 1.1 eV too low; no alloy or metallic compound was checked, and of magnetic compounds only two oxides, whose O vacancies were 0.3 and 0.9 eV too high."}, "notes": ["It is in a supercell of 63 atoms that repeats every 11.3 Å.", "This functional tends to spread holes that may really be localised, with a distortion and a deep level, and no starting structure was made to localise a single one.", "Only the neutral defect was calculated, though in a crystal with a gap a charged one may cost less.", "An element's sites are numbered in the order in which the structure lists them.", "The values leave out spin–orbit coupling.", "The remaining notes are on the crystal's structure and ground state.", "Without spin–orbit coupling, the gap in r²SCAN+rVV10 of a compound of Pb, Bi or Po can be far wider than the real one, as it is in PbTe and Bi₂Te₃.", "With spin–orbit coupling a gap in r²SCAN+rVV10 is usually too narrow, so it needn't be nearer the real one than the gap without."], "caution": "Some of these results are doubtful; see the notes after them.", "structure": {"cell": {"a": 4.264, "c": 54.364}, "sites": [["Bi", "3a", 0, 0, 0], ["Bi", "3a", 0, 0, 0.4108], ["Ge", "3a", 0, 0, 0.1944], ["Ge", "3a", 0, 0, 0.5936], ["Te", "3a", 0, 0, 0.1099], ["Te", "3a", 0, 0, 0.2999], ["Te", "3a", 0, 0, 0.5025], ["Te", "3a", 0, 0, 0.7045], ["Te", "3a", 0, 0, 0.9013]], "relaxed_in": "r²SCAN+rVV10", "starting_structure": "a calculated one from the Alexandria database"}, "values": {"formation_energy_with_its_atom_put_in_its_element_eV": -0.17, "the_same_with_no_atom_moved_eV": 0.06, "element_as": "Ge (space group Fd-3m)", "change_of_net_moment_muB": 0.0}, "ground_state": {"method": "r²SCAN+rVV10", "program": "dft", "energy_above_hull_meV_per_atom": 48, "magnetic_order": "none"}, "notes_on_the_results": {"notes": ["Of the sites that DFT relaxed, the cheapest is Ge2. Since its energy is below zero, the perfect crystal would give up some Ge to the element.", "Relaxing moves the nearest atoms: 6 Te by 0.02 Å outwards on average.", "The crystal's gap in r²SCAN+rVV10 is 0.37 eV, and the vacancy leaves 2.0 holes in the valence band or near it. Electrons or holes crowd the band of so small a cell, and an estimate of that, 0.41 eV, has been taken off the energy. Even so, the vacancy's energy can lie 0.5 eV from a lone one's.", "A learned potential (PET-OMat) gave DFT its first guesses, and found no other low minimum by pushing the atoms around this vacancy. Six further starting structures for DFT had a new bond between two of the vacancy's anions. Those gave no clearly lower form. Also relaxed: Ge1, 0.91 eV higher (its largest move is Ge's 0.20 Å).", "The remaining notes are on the crystal's structure and ground state.", "Another structure of this formula, one from the Materials Project in space group P-3m1, lies 12 meV per atom below the crystal.", "Spin–orbit coupling takes the ground state's density of states at the Fermi level from 0.00 to 0.04 per eV per atom."]}, "run_times": {"this_property": ["The learned potential PET-OMat, relaxations of a supercell with a vacancy (62 atoms, 2 defect positions): 38 s on 16 vCPUs (AMD EPYC).", "r²SCAN+rVV10 relaxation in a fixed cell, 9 runs (8 k-points): from 76 s (63 atoms, 7 steps) to 2.5 min (62 atoms, 11 steps) on 16 vCPUs (AMD EPYC), summing to 15 min.", "r²SCAN+rVV10 single point, 20 runs: from 45 s (62 atoms, 8 k-points) to 2.0 min (62 atoms, 24 k-points) on 16 vCPUs (AMD EPYC), summing to 31 min.", "r²SCAN+rVV10 single point, 2 runs (9 atoms): 18 s (56 k-points) and 42 s (168 k-points) on 4 vCPUs (AMD EPYC).", "Together these used 13 vCPU-hours.", "Its runs, timed or not, include those on the perfect crystal, but not any shared ones behind its element's energy."]}}